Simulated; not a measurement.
{"formula": "Fe2AlB2", "space_group": "Cmmm", "property": "surface energy and work function", "of": {"face": "(0 0 1)", "termination": "half a plane of Fe, with AlB2 at 1.43 Å beneath it as cut"}, "method": {"name": "r²SCAN on a slab", "program": "dft", "known_error": "In our r²SCAN tests on four faces of Fe and Ni, work functions were 0.25 to 1.0 eV too low, and Fe's mean surface energy matched measurement; other magnets' are untested."}, "notes": ["The slab was started in the crystal's magnetic order, and no other was tried at the face.", "The surface stress is rough: in our test on one face of a metal, it went from 0.8 to 1.9 N/m with the mesh and the thickness.", "The moments are sizes, for each element's outermost atoms, however deep those lie. Each is within a sphere whose radius is about 0.4 of its atom's shortest bond, so a change in that bond at the face changes the value by that alone.", "The cut leaves half of one plane on each side, and a face that ends in a whole plane can have very different values.", "The cut breaks 38.0 Fe–B (2.13 to 2.15 Å), 25.3 Fe–Al (2.59 Å), 25.3 Fe–Fe (2.67 to 2.86 Å) and 6.3 Al–Al (2.86 Å) bonds per nm², for the two new faces together.", "The slab is bare and stoichiometric. A learned potential (PET-OMat) chose its cut and starting positions, from which r²SCAN relaxed it. A reconstruction may have been missed, and no other thickness was tried.", "The remaining notes are on the crystal's structure and ground state.", "r²SCAN can give a metal moments that are too large, or that the real one lacks, and can choose the wrong order."], "values": {"surface_energy_J_per_m2": 3.03, "work_function_eV": 3.98, "tensile_surface_stress_averaged_over_directions_N_per_m": 0.4, "outer_atoms_move_out_from_slab_middle_A": {"Fe": -0.13}, "moment_within_spheres_of_topmost_atoms_μB": {"Fe": 2.31}, "their_moment_within_spheres_in_the_crystal_μB": {"Fe": 1.56}}, "structure": {"cell": {"a": 2.89, "b": 10.94, "c": 2.864}, "sites": [["Fe", "4i", 0, 0.1472, 0], ["Al", "2c", 0.5, 0, 0.5], ["B", "4j", 0, 0.2943, 0.5]], "relaxed_in": "r²SCAN", "starting_structure": "a measured one from the Crystallography Open Database", "slab": {"atoms": 20, "thickness_A": 11.5, "surface_cell": {"a": 2.89, "b": 5.66, "gamma": 75.2}}}, "ground_state": {"method": "r²SCAN", "program": "dft", "energy_above_hull_meV_per_atom": 0, "magnetic_order": "ferromagnetic"}, "notes_on_the_results": {"notes": ["Another cut of this face gives 3.22 J/m², as the mean of its two sides.", "Another cut of this face gives 3.21 J/m²."]}, "run_times": {"this_property": ["The learned potential PET-OMat, first guess at the structure, which DFT may not use (5 atoms): 12 s on 4 vCPUs (Intel Xeon).", "The learned potential PET-OMat, screening and relaxations of candidate slabs, 3 runs (at most 96 atoms): from 39 s (1 face) to 2.8 min (13 faces) on 16 vCPUs (AMD EPYC), summing to 4.5 min.", "r²SCAN relaxation in a fixed cell, 6 runs (spin-polarised, cell with vacuum): from 46 s (10 atoms, 169 k-points, 5 steps) to 8.8 min (30 atoms, 63 k-points, 6 steps) on 16 vCPUs (AMD EPYC), summing to 25 min.", "r²SCAN single point, 11 runs (spin-polarised): from 16 s (5 atoms, 4,370 k-points) to 3.9 min (20 atoms, 190 k-points, cell with vacuum) on 16 vCPUs, summing to 12 min.", "Together these used 11 vCPU-hours.", "These runs were for 6 cuts of its faces together."]}}